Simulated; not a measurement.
{"formula": "Sb4Se3S3", "space_group": "Pmc2_1", "property": "point defect", "of": {"defect": "S on Sb's site", "site": ["Sb", "2b", 0.5, 0.2098, 0.6225]}, "method": {"name": "HSE06 supercell at one k-point, with the atoms held where r²SCAN+rVV10 left them after a search in PBEsol, and corrected for its size", "program": "VASP 6.6.1, with our DFT code for the band gap and the permittivities, and pydefect 0.10.1 for the correction", "known_error": "This sort of defect wasn't checked systematically, but donors' levels deeper than 0.1 eV were 0.3 eV from measured ones on average, and anion vacancies' 0.5 eV."}, "notes": ["Charges from +1 to −1 were calculated, in a supercell of 60 atoms whose images lie 11.4 Å apart. There, at one mean-value k-point, away from Γ, VASP relaxed 13 defect structures with PBEsol, and then, with r²SCAN+rVV10, the best at each charge that the defect held. A relaxation stops, often at its first step in the second functional, once it is predicted to gain under 4 meV more in the first or 8 meV in the second, and that gain is counted. One that runs out of steps may have up to 50 meV left. The size correction (after Kumagai and Oba) uses a static permittivity of 12 to 130 by axis. Of three sites it is on the one that is lowest at a charge of +1, by 0.06 and 0.07 eV in PBEsol. Its other charges were started only there, and on another site its levels may differ. Of the four sites that Sb has, only three were calculated.", "Only the nearest neighbours are listed, so longer bonds may be left out.", "The remaining notes are on the crystal's structure and ground state.", "Without spin–orbit coupling, a narrow gap in r²SCAN+rVV10 of a compound of Sb, Te, Hg or Tl can be too wide as well as too narrow."], "values": {"host_band_gap_eV": 1.49, "stable_charges": [1, -1], "further_charges_may_be_stable": true, "transition_levels": [{"charges": "+1/-1", "above_valence_band_eV": 0.71, "below_conduction_band_eV": 0.79}]}, "structure": {"cell": {"a": 3.913, "b": 11.407, "c": 11.611}, "sites": [["Sb", "2a", 0, 0.0885, 0], ["Sb", "2a", 0, 0.2937, 0.3222], ["Sb", "2b", 0.5, 0.2098, 0.6225], ["Sb", "2b", 0.5, 0.4212, 0.9395], ["Se", "2a", 0, 0.049, 0.6869], ["Se", "2a", 0, 0.3815, 0.5285], ["Se", "2b", 0.5, 0.1233, 0.4152], ["S", "2a", 0, 0.3099, 0.8472], ["S", "2b", 0.5, 0.1968, 0.0932], ["S", "2b", 0.5, 0.4454, 0.2651]], "relaxed_in": "r²SCAN+rVV10", "starting_structure": "a calculated one from the Materials Project"}, "ground_state": {"method": "r²SCAN+rVV10", "program": "our DFT code", "energy_above_hull_meV_per_atom": 7, "magnetic_order": "none"}, "notes_on_the_results": {"notes": ["VASP then ran HSE06 on four of the defect's structures and on the perfect cell, with the atoms held. Those are the states that were stable in r²SCAN or might become so, and the hybrid hasn't tested any other charge. The valence-band top is the perfect cell's highest level, moved by r²SCAN's step from its k-point to the true top, and the gap of 1.5 eV is HSE06's by our DFT code. These values leave out spin–orbit coupling, which narrows the ground state's gap by 0.05 eV.", "As the Fermi level rises through the gap, the defect's charge goes from +1 to −1. (+1/−1) lies 0.71 eV above the valence-band top and 0.79 eV below the conduction-band bottom. It takes more than one electron at once, but there the charge 0 lies 0.09 eV higher, so near that a negative U isn't shown.", "Counting from the valence-band top, the study from r²SCAN+rVV10's energies, in the same gap, has (+1/−1) at 0.70 eV.", "At a charge of +1, it has 3 Se at 2.23 to 2.32 Å, where Sb had 5 Se at 2.60 to 2.98 Å (of which 2 Se are now 3.29 Å away), and lies 0.7 Å off the site. At a charge of −1, it has 2 Se at 2.21 to 2.25 Å, where Sb had 5 Se at 2.60 to 2.98 Å (of which 3 Se are now 3.21 to 3.52 Å away), and lies 0.8 Å off the site."]}, "run_times": {"this_property": ["Our DFT code, r²SCAN single point, 2 runs (20 atoms): 11 s (20 k-points) and 1.7 min (90 k-points) on 4 vCPUs.", "Our DFT code, r²SCAN single point with band energies, 3 runs (20 atoms): from 8 s (48 k-points, bands at 4 k-points) to 37 s (20 k-points, bands at 60 k-points) on 16 vCPUs, summing to 73 s.", "Our DFT code, r²SCAN single point with band energies (20 atoms, 20 k-points, bands at 13 k-points): 23 s on 4 vCPUs (AMD EPYC 9R45).", "Our DFT code, HSE06 single point with band energies (20 atoms, 32 k-points, bands at 2 k-points): 2.9 min on 32 vCPUs (AMD EPYC).", "Our DFT code, r²SCAN DFPT Γ-point phonons, permittivity and Born charges with their ground state (20 atoms, 40 k-points, 160-point k-mesh for the density and further k-points of its own for the field's response): 13 s on one H100 GPU.", "Our DFT code, r²SCAN DFPT Γ-point phonons with their ground state (20 atoms, 162 k-points): 4.8 min on 16 vCPUs (AMD EPYC).", "pydefect, finite-size charge corrections, 17 runs: 2 to 4 s each on 4 vCPUs, summing to 47 s.", "Its runs, timed or not, include those on the perfect crystal, and the semilocal search for the defect's structures."]}}